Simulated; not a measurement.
{"formula": "C14H15NO3S", "space_group": "P2_1", "property": "spin–orbit splittings at the band edges", "method": {"name": "r²SCAN with spin–orbit coupling", "program": "dft", "known_error": "In our tests on 11 semiconductors with no atom heavier than tellurium, r²SCAN's split-off energies were typically 5% under the measured ones (in Carrier and Wei, arXiv:cond-mat/0403409), while its gaps are usually too narrow, and its spin splittings have had only one test against measurement (Sakano et al., arXiv:1205.3005)."}, "notes": ["The bands, and so the gap, were made self-consistent with spin–orbit coupling, with no atom moved.", "Coordinates of k are in the reciprocal axes of the conventional cell.", "The remaining notes are on the crystal's structure and ground state.", "In a crystal of molecules, the gap in r²SCAN+rVV10 was typically 35 to 45% narrower than by G₀W₀ in our tests."], "caution": "The crystal's structure or ground state is in some doubt; see the notes after the results.", "structure": {"cell": {"a": 8.404, "b": 5.213, "c": 15.14, "beta": 100.31}, "sites": [["C", "2a", 0.0189, 0, 0.1923], ["C", "2a", 0.0277, 0.0811, 0.9229], ["C", "2a", 0.1274, 0.6417, 0.1201], ["C", "2a", 0.1499, 0.8536, 0.1772], ["C", "2a", 0.1356, 0.4378, 0.8521], ["C", "2a", 0.1606, 0.5873, 0.5014], ["C", "2a", 0.161, 0.2283, 0.9105], ["C", "2a", 0.2148, 0.573, 0.4205], ["C", "2a", 0.2073, 0.7916, 0.5599], ["C", "2a", 0.1883, 0.0028, 0.6964], ["C", "2a", 0.3191, 0.7603, 0.3978], ["C", "2a", 0.3089, 0.9818, 0.5365], ["C", "2a", 0.3271, 0.1553, 0.9573], ["C", "2a", 0.3659, 0.9634, 0.4561], ["H", "2a", 0.0389, 0.1612, 0.2379], ["H", "2a", 0.0809, 0.4417, 0.5202], ["H", "2a", 0.0459, 0.9181, 0.968], ["H", "2a", 0.2302, 0.5285, 0.109], ["H", "2a", 0.1794, 0.4124, 0.3758], ["H", "2a", 0.1235, -0.0257, 0.7517], ["H", "2a", 0.2384, 0.5509, 0.8406], ["H", "2a", 0.1495, 0.1844, 0.6632], ["H", "2a", 0.3184, 1.0096, 0.7224], ["H", "2a", 0.3234, 0.0516, 0.0195], ["H", "2a", 0.385, 0.0309, 0.9141], ["H", "2a", 0.3469, 0.1417, 0.5806], ["H", "2a", 0.4051, 0.3227, 0.9716], ["H", "2a", 0.3899, 0.5457, 0.2974], ["H", "2a", 0.4494, 0.106, 0.4394], ["O", "2a", 0.1472, 0.7907, 0.6375], ["O", "2a", 0.3462, 0.184, 0.2677], ["O", "2a", 0.4576, 0.8578, 0.1746], ["N", "2a", 0.3888, 0.731, 0.3192], ["S", "2a", 0.347, 0.9266, 0.233]], "relaxed_in": "r²SCAN+rVV10", "starting_structure": "a measured one from the Crystallography Open Database"}, "values": {"r²SCAN_gap_without_the_coupling_eV": 3.18, "r²SCAN_gap_with_the_coupling_eV": 3.18, "valence_top_at": "near k = (0, 0, 0.46)", "conduction_bottom_at": "near k = (0.17, 0, 0.25)", "valence_spin_splitting_meV": 0, "valence_spin_splitting_coefficient_α_eV_Å": "under 0.05", "conduction_spin_splitting_meV": 0}, "ground_state": {"method": "r²SCAN+rVV10", "program": "dft", "energy_above_hull_meV_per_atom": 211, "magnetic_order": "none"}, "notes_on_the_results": {"notes": ["Without the coupling, neither edge is a threefold level that lies clear of the other bands, so no split-off energy is given.", "Spins at the valence edge: the band's two branches lie within 1 meV of each other. Near the zone-boundary point k = (0, 0, 0.5) they have no splitting that is linear in k, or one with a coefficient under 0.05 eV Å.", "Spins at the conduction edge: the band's two branches lie within 1 meV of each other. The edge lies 0.150 Å⁻¹ from the zone-boundary point k = (0, 0, 0.5), where time reversal makes them meet, and 2.7 meV lower than the band there. That is more than the splitting, so the edge has been moved by something else, and no linear coefficient describes it.", "The remaining notes are on the crystal's structure and ground state.", "The crystal's relaxation moved far from the starting structure.", "Its volume ends 8% smaller and its cell's a ends 8% shorter than in the measured structure from which it began. The calculation leaves out thermal and zero-point expansion."]}, "run_times": {"this_property": ["r²SCAN single point, 2 runs (68 atoms): 10 s (18 k-points) and 70 s (60 k-points) on 16 vCPUs (Intel Xeon).", "r²SCAN single point with band energies, 3 runs (68 atoms, 18 k-points): from 29 s (bands at 15 k-points) to 51 s (bands at 31 k-points) on 16 vCPUs (Intel Xeon), summing to 1.9 min.", "r²SCAN+SOC single point with band energies (68 atoms, 18 k-points, with a search for the band edges over many further k-points): 5.2 min on 16 vCPUs (Intel Xeon).", "Together these used 2.2 vCPU-hours."]}}